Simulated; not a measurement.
{"material": "amorphous SiO₂/largely crystalline HfO₂ with an oxide layer of 75% La and 25% Ga", "family": "dipole layers between amorphous silica and largely crystalline hafnia", "design": {"dopant": "La", "codopant": "Ga", "share": 25}, "added_cations_1e14_per_cm2": {"Ga": 1.81, "La": 5.44}, "method": "Learned potentials made this structure. NEP89 quenched the two films, and PET-MAD relaxed them, and then, with every mass set to 25 u, melted the middle of the stack at 5000 K, held it at 3200 K for 4.5 ps, cooled it to 1400 K in 9 ps and then to 100 K, and relaxed it. r²SCAN at 500 eV (PAW, Γ point, dipole correction) then relaxed it for up to 12 steps, towards 0.12 eV/Å. Atoms tagged 0 stayed where the potentials put them, and those tagged 2 moved as one body. The undoped stacks' and crystalline oxides' values were calculated beforehand in the DFT code, with the same PAW files. A threshold shift is the vacuum step of a blank, which is the same stack with a layer of HfO₂, less this stack's.", "check_against_measurements": "This method missed its check: for six elements, differences between mean shifts were 0.32 V off, where 0.25 was allowed and predicting no change gives 0.44. That supports a large change's direction, and not its size. The other quantities are unchecked. No measured shift was compared for Ga.", "limits": "There is no silicon channel, gate metal or fixed charge, and the layer was put at the interface by hand. The potentials have no explicit long-range electrostatics. PET-MAD's energies favour large dipoles more than r²SCAN's do, so it probably exaggerates differences between layers. The slab's free faces can set its gap. The melt's height is fixed by an assumed volume for each oxide, which the added thickness mostly repeats.", "note": "This is one small glass. Its step scatters from glass to glass by 0.6 to 1.2 V, depending on the layer, so only the mean of many is a prediction. A state's shares are as the DFT code divides it among the atoms, and another division would give other shares.", "zero_of_the_shifts": "The blank only adds HfO₂ to HfO₂, which should shift nothing, yet its vacuum step lies 0.26 ± 0.05 V from that of the stack with no layer, for an unknown cause. So the zero of these shifts is unsure by about that much, and those from the blank were mostly more negative than the measured ones.", "threshold_shift_of_all_cells_V": {"mean": -0.557, "standard_error": 0.062, "cells": 128, "mean_from_the_stack_with_no_layer": -0.292}, "r2SCAN": {"vacuum_step_hafnia_less_silica_eV": -1.218, "slab_gap_eV": 4.181, "highest_filled_state_shares": {"O": 0.95, "Si": 0.0, "Hf": 0.05, "La": 0.0, "Ga": 0.0}, "lowest_empty_state_shares": {"O": 0.41, "Si": 0.0, "Hf": 0.59, "La": 0.0, "Ga": 0.0}, "threshold_shift_V": -0.644, "largest_force_left_eV_per_angstrom": 0.182, "dopants": {"Ga": {"effective_coordination_number": 3.9, "oxygen_bond_angstrom": 1.851, "share_of_its_oxygens_on_Si": 0.14, "share_of_its_oxygens_on_Hf": 0.43}, "La": {"effective_coordination_number": 5.19, "oxygen_bond_angstrom": 2.416, "share_of_its_oxygens_on_Si": 0.43, "share_of_its_oxygens_on_Hf": 0.57}}, "Si_O_Si_bridges": 41, "oxygens_on_one_Si": 14, "O_O_bonds": 0}, "structure_from_the_learned_potentials": {"cell_angstrom": [10.5, 10.5, 29.0], "elements": "O O O O Si O Si O O O O O Si O O Si Si Si O Si Si O O O Si O Si O O Si O O O Si O O O O O Si Si O O Si O O O O O Si Si O O O O O O Si Si O Si O O O Si Si O O Si O O Si O Hf Hf O O O O O O O O O O O O Hf O O Hf Hf O O O Hf Hf O O Hf O Hf Hf O Hf Hf Hf Hf O O Hf O Hf O O O O O O O O O O Hf O O O O Hf Hf Hf Hf O O O O Hf O Hf O O Hf O O La La O O La O Ga O O Ga La O O O O O La O O La", "tags": "01001111001000010100011011110001001000001110110010001011111100011010110121211222221112211222122211121112112111222212111121112122211212222221211111111111111111111111", "positions_angstrom": [[7.958, 3.794, 7.465], [6.046, 8.503, 9.92], [5.118, 6.359, 5.165], [9.864, 5.05, 5.914], [2.884, 9.712, 9.373], [0.905, 3.425, 9.834], [2.17, 4.34, 10.534], [7.444, 7.962, 12.066], [9.252, 0.925, 7.616], [0.346, 1.408, 5.483], [7.825, 2.557, 11.621], [6.62, 9.999, 7.479], [1.799, 3.466, 8.427], [5.679, 4.941, 7.254], [5.818, 0.955, 5.306], [1.656, 7.47, 10.896], [1.825, 1.175, 6.161], [5.975, 8.439, 11.548], [1.164, 7.209, 6.372], [4.845, 2.131, 5.857], [5.746, 4.946, 5.621], [6.525, 3.397, 9.515], [9.88, 3.841, 12.581], [1.703, 10.051, 6.166], [4.887, 0.906, 12.338], [5.043, 7.407, 12.425], [8.269, 6.605, 11.711], [8.486, 6.655, 10.12], [5.318, 7.782, 7.494], [0.31, 5.913, 6.946], [3.46, 8.271, 5.82], [5.405, 1.67, 11.021], [8.858, 8.914, 8.645], [5.643, 9.071, 8.428], [2.778, 9.801, 18.019], [2.117, 8.838, 8.245], [7.311, 4.863, 5.156], [4.976, 3.59, 5.105], [1.847, 2.175, 7.449], [2.095, 8.552, 6.647], [9.487, 7.541, 9.207], [1.51, 7.578, 12.543], [7.508, 0.816, 9.609], [9.296, 1.217, 5.987], [2.054, 5.94, 10.592], [3.148, 3.915, 9.279], [4.357, 10.012, 8.746], [9.771, 6.56, 7.971], [9.661, 6.721, 12.479], [6.4, 3.652, 7.938], [5.002, 7.804, 5.894], [8.697, 2.614, 5.411], [0.311, 7.839, 10.118], [8.28, 0.032, 5.437], [9.956, 0.326, 10.193], [2.555, 10.157, 15.46], [5.499, 9.856, 12.193], [8.906, 0.104, 9.009], [6.852, 2.077, 10.409], [2.831, 8.582, 10.641], [6.719, 10.214, 5.842], [3.318, 1.574, 5.583], [5.481, 2.404, 7.367], [3.294, 0.653, 12.504], [0.184, 7.298, 13.558], [8.514, 4.124, 5.968], [2.251, 0.561, 9.862], [6.064, 8.851, 5.217], [8.269, 3.756, 12.632], [7.609, 5.199, 12.162], [1.253, 4.799, 7.678], [1.759, 9.566, 16.743], [6.361, 2.409, 22.072], [2.731, 9.789, 20.049], [7.826, 2.406, 23.464], [5.926, 5.996, 17.793], [3.264, 5.837, 16.637], [1.108, 5.909, 22.075], [1.108, 9.413, 22.071], [1.111, 2.412, 22.081], [9.084, 9.422, 21.874], [3.872, 7.663, 23.83], [1.592, 7.974, 16.599], [3.015, 7.793, 19.707], [10.355, 8.61, 14.35], [6.678, 4.154, 23.894], [3.835, 9.423, 21.875], [7.331, 9.092, 19.456], [7.988, 4.617, 19.168], [3.87, 4.161, 23.841], [5.248, 7.657, 22.365], [7.83, 5.906, 23.463], [4.662, 8.163, 15.09], [1.433, 7.662, 23.884], [9.086, 2.41, 21.882], [5.242, 0.659, 22.364], [1.135, 3.967, 13.631], [9.631, 6.197, 17.226], [5.81, 2.298, 18.74], [10.492, 0.662, 22.366], [8.009, 7.171, 19.699], [1.218, 5.976, 16.508], [10.007, 0.318, 18.779], [6.683, 7.657, 23.89], [9.63, 6.064, 19.309], [4.119, 2.6, 19.664], [7.83, 9.41, 23.46], [1.116, 3.521, 18.628], [4.246, 0.598, 20.181], [9.927, 2.32, 18.543], [2.58, 5.909, 23.46], [6.358, 9.408, 22.075], [2.579, 2.41, 23.469], [9.118, 4.161, 23.838], [0.046, 4.427, 20.227], [1.426, 0.659, 23.893], [6.44, 9.022, 17.787], [5.685, 5.376, 14.773], [0.356, 7.356, 20.292], [9.082, 9.08, 18.389], [9.117, 0.658, 23.839], [8.052, 0.641, 19.458], [5.284, 4.276, 20.316], [2.142, 6.12, 20.244], [6.675, 0.659, 23.89], [1.214, 5.712, 18.506], [3.868, 0.662, 23.837], [1.43, 4.163, 23.895], [10.495, 7.662, 22.362], [6.375, 5.875, 19.69], [7.723, 2.618, 18.769], [10.494, 4.158, 22.37], [2.699, 4.188, 19.884], [9.085, 5.912, 21.878], [9.122, 7.663, 23.831], [3.838, 5.907, 21.878], [2.579, 9.414, 23.459], [3.835, 2.414, 21.883], [5.242, 4.155, 22.369], [7.768, 3.452, 14.15], [6.359, 5.905, 22.078], [6.624, 2.137, 15.218], [0.945, 0.316, 20.113], [1.049, 3.904, 16.635], [7.663, 5.288, 16.236], [0.961, 1.354, 11.477], [2.634, 2.22, 18.28], [2.854, 4.103, 14.582], [3.29, 9.018, 13.536], [7.484, 0.448, 15.506], [5.853, 7.093, 14.172], [4.888, 2.962, 16.042], [5.443, 1.525, 13.699], [4.257, 4.678, 15.598], [4.448, 7.841, 17.423], [2.25, 3.679, 11.971], [1.069, 2.107, 14.024], [7.508, 7.306, 14.959], [0.618, 5.978, 14.473], [0.414, 10.45, 16.977], [8.565, 9.095, 15.973], [7.678, 2.974, 16.848], [5.628, 7.722, 20.214], [2.673, 2.018, 15.807]]}, "structure_after_r2SCAN": {"cell_angstrom": [10.5, 10.5, 29.0], "elements": "O O O O Si O Si O O O O O Si O O Si Si Si O Si Si O O O Si O Si O O Si O O O Si O O O O O Si Si O O Si O O O O O Si Si O O O O O O Si Si O Si O O O Si Si O O Si O O Si O Hf Hf O O O O O O O O O O O O Hf O O Hf Hf O O O Hf Hf O O Hf O Hf Hf O Hf Hf Hf Hf O O Hf O Hf O O O O O O O O O O Hf O O O O Hf Hf Hf Hf O O O O Hf O Hf O O Hf O O La La O O La O Ga O O Ga La O O O O O La O O La", "tags": "01001111001000010100011011110001001000001110110010001011111100011010110121211222221112211222122211121112112111222212111121112122211212222221211111111111111111111111", "positions_angstrom": [[7.958, 3.794, 7.465], [6.057, 8.502, 9.914], [5.118, 6.359, 5.165], [9.864, 5.05, 5.914], [2.886, 9.716, 9.372], [0.985, 3.465, 9.875], [2.303, 4.39, 10.485], [7.493, 7.949, 12.045], [9.252, 0.925, 7.616], [0.346, 1.408, 5.483], [7.867, 2.543, 11.565], [6.62, 9.999, 7.479], [1.799, 3.466, 8.427], [5.679, 4.941, 7.254], [5.818, 0.955, 5.306], [1.68, 7.464, 10.88], [1.825, 1.175, 6.161], [6.013, 8.402, 11.539], [1.164, 7.209, 6.372], [4.845, 2.131, 5.857], [5.746, 4.946, 5.621], [6.51, 3.384, 9.513], [9.982, 3.808, 12.482], [1.703, 10.051, 6.166], [4.907, 0.846, 12.335], [5.115, 7.33, 12.399], [8.306, 6.586, 11.685], [8.488, 6.639, 10.092], [5.318, 7.782, 7.494], [0.31, 5.913, 6.946], [3.46, 8.271, 5.82], [5.419, 1.61, 11.011], [8.858, 8.914, 8.645], [5.643, 9.071, 8.428], [2.803, 9.499, 18.014], [2.117, 8.838, 8.245], [7.311, 4.863, 5.156], [4.976, 3.59, 5.105], [1.847, 2.175, 7.449], [2.095, 8.552, 6.647], [9.495, 7.542, 9.206], [1.569, 7.458, 12.539], [7.514, 0.802, 9.591], [9.296, 1.217, 5.987], [2.151, 5.985, 10.454], [3.202, 3.908, 9.199], [4.357, 10.012, 8.746], [9.771, 6.56, 7.971], [9.712, 6.71, 12.415], [6.4, 3.652, 7.938], [5.002, 7.804, 5.894], [8.697, 2.614, 5.411], [0.32, 7.834, 10.124], [8.28, 0.032, 5.437], [9.97, 0.329, 10.179], [2.756, 10.095, 15.465], [5.543, 9.803, 12.221], [8.911, 0.098, 9.006], [6.851, 2.056, 10.393], [2.829, 8.608, 10.65], [6.719, 10.214, 5.842], [3.318, 1.574, 5.583], [5.481, 2.404, 7.367], [3.321, 0.558, 12.511], [0.204, 7.248, 13.543], [8.514, 4.124, 5.968], [2.259, 0.583, 9.823], [6.064, 8.851, 5.217], [8.363, 3.723, 12.566], [7.677, 5.168, 12.146], [1.253, 4.799, 7.678], [1.908, 9.37, 16.647], [6.75, 2.201, 21.982], [2.909, 9.536, 20.032], [8.215, 2.198, 23.374], [6.294, 5.884, 17.708], [3.576, 5.724, 16.878], [1.497, 5.701, 21.985], [1.498, 9.206, 21.982], [1.5, 2.204, 21.991], [9.473, 9.214, 21.784], [4.261, 7.455, 23.741], [1.816, 7.794, 16.305], [3.36, 7.575, 19.682], [10.417, 8.596, 14.285], [7.067, 3.946, 23.804], [4.224, 9.215, 21.785], [7.646, 8.891, 19.422], [8.321, 4.418, 19.121], [4.26, 3.953, 23.751], [5.637, 7.449, 22.275], [8.22, 5.698, 23.373], [4.809, 8.021, 15.078], [1.822, 7.454, 23.794], [9.476, 2.202, 21.792], [5.631, 0.451, 22.274], [1.238, 4.075, 13.518], [9.929, 6.02, 17.165], [6.063, 2.021, 18.638], [10.881, 0.454, 22.276], [8.345, 6.977, 19.663], [1.556, 5.748, 16.382], [10.255, 0.142, 18.707], [7.073, 7.449, 23.8], [9.953, 5.879, 19.227], [4.38, 2.37, 19.545], [8.22, 9.203, 23.37], [1.363, 3.306, 18.566], [4.358, 0.381, 20.035], [10.142, 2.136, 18.435], [2.97, 5.701, 23.37], [6.747, 9.2, 21.985], [2.968, 2.202, 23.379], [9.507, 3.953, 23.748], [0.393, 4.242, 20.167], [1.816, 0.451, 23.803], [6.75, 8.887, 17.741], [5.846, 5.256, 14.708], [0.715, 7.165, 20.211], [9.364, 8.889, 18.344], [9.507, 0.45, 23.749], [8.31, 0.461, 19.379], [5.649, 4.049, 20.21], [2.476, 5.883, 20.125], [7.064, 0.451, 23.8], [1.495, 5.504, 18.404], [4.258, 0.454, 23.747], [1.819, 3.955, 23.806], [10.885, 7.454, 22.272], [6.713, 5.673, 19.599], [7.965, 2.454, 18.662], [10.884, 3.951, 22.28], [3.014, 3.96, 19.798], [9.474, 5.704, 21.788], [9.512, 7.455, 23.741], [4.227, 5.699, 21.788], [2.968, 9.206, 23.369], [4.224, 2.206, 21.793], [5.632, 3.948, 22.279], [7.915, 3.367, 14.085], [6.748, 5.697, 21.989], [6.716, 2.102, 15.157], [1.133, 0.151, 20.095], [1.223, 3.68, 16.615], [7.987, 5.209, 16.124], [0.991, 1.363, 11.453], [2.86, 2.01, 18.165], [2.762, 4.573, 14.752], [3.388, 8.881, 13.56], [7.517, 0.396, 15.42], [5.999, 6.98, 14.132], [4.931, 2.913, 15.964], [5.467, 1.52, 13.669], [4.438, 4.676, 15.649], [4.734, 7.743, 17.453], [2.462, 3.82, 11.954], [1.258, 2.222, 13.92], [7.671, 7.23, 14.878], [0.5, 5.908, 14.466], [0.552, 10.25, 16.855], [8.655, 9.059, 15.931], [7.813, 2.902, 16.764], [5.971, 7.534, 20.124], [2.795, 1.949, 15.695]]}, "run_times": ["melt and quench of 2 cells with the learned potential PET-MAD, 64 runs (164 atoms): 2,234 to 7,259 s each on 4 vCPUs (AMD EPYC, Intel Xeon).", "r²SCAN relaxation, 128 runs (164 atoms): 120 to 1,363 s each on 16 vCPUs (AMD EPYC, Intel Xeon).", "HSE06 single point, 4 runs (164 atoms): 431 to 812 s each on 16 vCPUs (AMD EPYC, Intel Xeon)."]}